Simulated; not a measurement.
{"formula": "Pd3ZnSb", "space_group": "P2_1/m", "property": "optical response and colour of a metal", "method": {"name": "r²SCAN", "program": "dft", "known_error": "In our tests on 21 metals, its reflectance near 633 nm missed the measured one by 4 percentage points in the median, but by 19 to 28 in copper, TiN and AuAl₂, and in an earlier test by 38 in VN."}, "notes": ["The spectrum is that of independent particles, without local fields or spin–orbit coupling. The free electrons' damping isn't calculated, but taken as 0.1 eV. The transitions between bands are smeared by 0.1 eV, and their lifetimes, which would smooth peaks and dips, are left out.", "A reflectance is a flat surface's at normal incidence, and the colour is that of its mirror reflection in daylight. They and ε are means over polarisations. The film is free-standing and has that mean ε, and the sunlight is AM1.5G. The sphere is far smaller than the wavelength, and a value for a range is a mean over photon energy.", "The lowest plasmon is taken as the first energy at which ε₁ rises through zero with an ε₂ under 2, or under 5 if that zero is sharp. The strongest peak of energy loss can lie far higher. Over 8 eV ε₁ often grazes zero, so the plasmon can be many eV wide, and another zero could have counted. Its energy hasn't been tested against measurement."], "structure": {"cell": {"a": 5.399, "b": 4.346, "c": 7.262, "beta": 110.04}, "sites": [["Pd", "2e", -0.0027, 0.25, 0.2767], ["Pd", "2e", 0.3981, 0.25, 0.092], ["Pd", "2e", 0.6792, 0.25, 0.523], ["Zn", "2e", 0.8796, 0.25, 0.9007], ["Sb", "2e", 0.2991, 0.25, 0.6947]], "relaxed_in": "r²SCAN", "starting_structure": "a calculated one from the Alexandria database"}, "values": {"unscreened_plasma_energy_of_free_electrons_eV": 5.45, "least_unscreened_plasma_energy_over_polarisations_eV": 4.2, "polarisation_of_plasmon_and_onset": "in the direction in which the crystal conducts best", "lowest_plasmon_eV": 13.85, "interband_onset_eV": null, "reflectance_percent": {"450 nm": 47, "550 nm": 51, "633 nm": 56, "650 nm": 57}, "permittivity_at_633_nm": {"ε1": -3.2, "ε2": 14}, "interband_ε2": {"0.5 eV": 66, "0.75 eV": 35, "1 eV": 19, "1.25 eV": 18, "1.5 eV": 18, "2 eV": 14, "3 eV": 10, "5 eV": 7.1}, "plasmonic_quality_−ε1/ε2_at_633_nm": 0.22, "colour_CIELAB": {"L*": 77, "a*": 3, "b*": 5, "C*": 5}, "sunlight_absorbed_by_an_opaque_piece_percent": 38, "daylight_through_a_10_nm_film_percent": 32, "width_of_hyperbolic_range_eV": 0.0, "absorption_of_a_small_sphere_in_water_um2_per_um3": {"400 to 700 nm": 21, "700 to 1350 nm": 6.0}, "mean_interband_ε2_from_800_to_2500_nm": 27}, "ground_state": {"method": "r²SCAN", "program": "dft", "energy_above_hull_meV_per_atom": 77, "magnetic_order": "none"}, "notes_on_the_results": {"notes": ["The free electrons' plasma energy is 5.45 eV (6.5 along b, 5.4 at 44° from a and 4.2 at 24° from c). The plasmon is given for light polarised in the direction in which the crystal conducts best. That polarisation's ε₁ first rises through zero at 3.59 eV, but with an ε₂ of 8.6 that is too damped to count as a plasmon. The lowest zero that is sharp, or has little loss, is the plasmon at 13.85 eV.", "For light polarised in the direction in which the crystal conducts best, the ε₂ of the transitions between bands is already over 1 at 0.3 eV, the lowest energy that is looked at, so no onset is given. A clear window, in which it stays under 1 just above the plasmon, is looked for only where the plasmon lies under 5 eV.", "At 633 nm, by axis, ε is −8.1 + 14i nearly perpendicular to the ab plane, −5.3 + 11i along b and 3.8 + 19i at 7° from a. Depending on the polarisation, the reflectance runs from 50 to 61%, a contrast of 11 points.", "The absorption of a small sphere of it in water has no strong, clear peak between 0.5 and 5 eV, but rises to 59 μm² per μm³ by 5 eV. The sphere's plasmon needs ε₁ near −3.5 and a small ε₂.", "From 4.25 eV to 5.95 eV, ε₁ is negative for one polarisation and positive for another, and that is the widest of several such stretches. But to count as hyperbolic it has to be larger in size than ε₂ in both, and no such range is 0.05 eV wide. Within that stretch it comes nearest at 4.56 eV, where ε is −0.83 + 8.1i at 9° from c and 1.6 + 6.9i nearly perpendicular to the bc plane."]}, "run_times": {"this_property": ["r²SCAN single point with independent-particle optics (10 atoms, 350 k-points, 175-point k-mesh for the optics, 163 bands, k·p interpolation between the k-points): 4.3 min on 4 vCPUs (Intel Xeon)."]}}